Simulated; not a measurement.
{"property": "adsorption energy", "adsorbate": "WCl5", "adsorbate_name": "tungsten pentachloride", "adsorbate_formula": "Cl5W", "surface": "TiN(111), with a full layer of O in the places of the next N", "series": ["Adsorption of compounds of W on TiN(111), with a full layer of O in the places of the next N, changing the ligands", "Adsorption of the compounds MCl5 on TiN(111), with a full layer of O in the places of the next N, changing the central atom M", "Adsorption of WCl5 on TiN(111), changing how the surface is ended"], "definition": "The energy of the slab with one adsorbate, less those of the relaxed clean slab and the free adsorbate, so that a negative one means binding. It has no zero-point, thermal or spin–orbit term.", "method": "Plane-wave PAW DFT, with a dipole correction and Gaussian smearing of 0.2 eV, extrapolated to none. r²SCAN+rVV10 relaxed the slabs at a cutoff of 570 eV with a shifted 2×2 mesh, and their energies are single points with a shifted 3×3 mesh. rev-vdW-DF2 and vdW-DF2 each relaxed the lowest structure and its references again, with no search of its own (so a looser form may be lower in it) and with the slab scaled to its own lattice, at 510 eV (570 for vdW-DF2). The free adsorbate is in a box, at Γ with 0.01 eV of smearing. The DFT code's cutoffs are the middle of a smooth edge, and its single points have its search for lower electronic states. Its runs with the adsorbate are spin-polarised, with a free moment.", "slab": "The slab was cut from the bulk crystal, with 7 atomic layers, of which 4 are Ti. The lowest 3 are held at the bulk's places. A held layer of O covers its back. Its cell has 48 Ti, 36 N and 24 O, and one adsorbate on one side, which is 1.08 per nm².", "search": "The learned potential PET-MAD with D3 and another learned potential proposed poses from 208 starts and 48 further moves. DFT took a few steps in 12 trials, and went on to relax 7. The search was for the whole molecule, and didn't look for its reactions, whose products may lie much lower. DFT also started from the structure that was found for MoCl5 on the same slab, with its metal replaced. Starts were put in contact, so a barrier may lie between the gas and a structure here.", "known_errors": "This sort of face wasn't checked against measurements. On others r²SCAN+rVV10 mostly bound small adsorbates too strongly, with mean errors of 23% for atoms, radicals and CO on bare metals, 31% for other molecules there and 41% on bare conducting compounds. Against the RPA on its own structures, on Cu, Ru, Mo and TiN, r²SCAN+rVV10 bound molecules more strongly by 0.42 eV on average (44%, in 38 cases), and atoms and radicals by 0.45 eV (12%, in 17). rev-vdW-DF2 did so by 21% and 13%. In 70 random cases, two searches that were at least as thorough as this one differed by over 0.05 eV in five (by up to 1.2 eV, or about 50%), and in a sixth only one of them found a minimum with the molecule whole. So a lower structure is missed in a few per cent or more. In 25 cases, 1.3 to 2 times the area moved the energy by 0.02 eV on average (1%), and 0.19 at most. On ten metallic faces two more held layers moved CO's and O's energies by 0.06 eV on average (2%), and by 0.13 at most.", "notes": ["The full, ordered layer is an idealised ending."], "adsorption_energy_eV": {"r²SCAN+rVV10": -1.22, "rev-vdW-DF2": -0.79, "vdW-DF2": -1.67}, "agreement": "The 3 functionals agree on the sign. They span 0.88 eV, or 72% of r²SCAN+rVV10's value.", "in_r²SCAN+rVV10": {"geometry": {"about": "A bond here is a distance within 0.4 Å of the sum of two covalent radii, or 0.3 Å with H.", "binding": "2 of its Cl are each bonded to 1 Ti of the surface. Within the slab 3 Ti–N bonds opened.", "bonds_to_the_surface": {"adsorbate Cl (which had bonds to 1 W) to surface Ti (which had 3 N and 3 O among its neighbours)": {"ang": [2.37, 2.66], "bond_index_ICOBI": [0.61, 0.28]}}, "height_of_its_lowest_Cl_over_the_outermost_O_ang": 2.62, "its_most_changed_bonds_free_and_adsorbed_ang": {"W–Cl": [[2.309, 2.554], [2.237, 2.314], [2.31, 2.239], [2.225, 2.274]]}, "largest_move_in_the_slab_but_for_H_ang": {"Ti": 1.78}, "shortest_distance_to_its_periodic_images_ang": 6.52}, "parts_of_the_energy_eV": {"straining_the_slab": 1.84, "straining_the_adsorbate": 0.48, "joining_the_two_in_those_shapes": -3.54}, "rVV10's_term_within_the_whole_eV": -0.33, "bader_charges_e": {"net_on_the_adsorbate's_atoms": -0.56, "at_its_closest_bonds_before_and_after": {"adsorbate Cl (which had bonds to 1 W)": [-0.49, -0.59], "surface Ti (which had 3 N and 3 O among its neighbours)": [2.09, 2.2]}}, "dipole_of_the_free_adsorbate_debye": 0.58, "work_function_clean_and_covered_eV": [5.64, 5.55], "d_band_centre_of_the_clean_site_from_the_fermi_level_eV": {"Ti": 0.69}, "moments_muB": {"free_adsorbate": 1.0, "clean_slab": 0.0, "slab_with_the_adsorbate": 1.95, "of_which_on_the_adsorbate_by_hirshfeld": 1.87}, "vibrations": {"about": "Harmonic and unscaled. The slab is fixed but for atoms bonded to the adsorbate (unless 6.5 or more times as heavy as their partner), so some modes are partly the slab's. The zero-point change is with all of it fixed. The adsorbed list has only modes with over 12% of their kinetic energy on the adsorbate. Modes against the surface are rough, and those under 100 cm⁻¹ aren't listed.", "free_per_cm": [420, 410, 390, 362, 335, 188, 169, 166, 143, 108], "adsorbed_per_cm": [413, 403, 399, 383, 373, 358, 314, 233, 219, 173, 141, 133, 125, 110], "change_of_zero_point_energy_on_adsorption_eV": 0.02}, "other_relaxed_structures": [{"binding": "No atom of it is within bonding distance of the surface, and it has no ordinary hydrogen bond.", "moment_muB": 0.98, "energy_from_the_same_zero_eV": -0.51}, {"binding": "It is split into Cl4W (with no bond to the surface) and Cl (bonded to the surface's Ti). Within the adsorbate 1 W–Cl bond opened. Within the slab 3 Ti–N bonds opened.", "energy_from_the_same_zero_eV": -1.14}], "structure": {"about": "In Å, from the slab's nearest atom, with z along the outward normal.", "cell_ang": [[10.347, 0.0, 0.0], [-5.174, 8.961, 0.0], [0.0, 0.0, 30.0]], "adsorbate": ["W 1.77 -0.19 3.10", "Cl 3.21 1.25 2.16", "Cl 3.33 -1.62 3.93", "Cl -0.12 1.17 2.05", "Cl 0.78 -1.81 1.79", "Cl 0.90 0.45 5.06"], "nearest_atoms_of_the_slab": ["Ti 0.00 0.00 0.00", "O -0.87 1.42 -0.79", "O 1.69 -2.99 -0.85", "O -0.90 -1.45 -0.73", "O 4.29 1.50 -0.87", "O 1.67 0.02 -0.72", "O 1.69 2.99 -0.85", "Ti -0.02 -2.92 -1.86", "Ti 2.50 -1.47 -1.87", "Ti 2.51 1.50 -1.87", "N 0.86 1.55 -3.07", "N -1.83 0.00 -3.08", "N 0.86 -1.54 -3.07"]}}, "as_the_other_functionals_relaxed_it": {"rev-vdW-DF2": {"lattice_longer_by_percent": 0.1, "bond_from_its_Cl_to_Ti_ang": 2.38}, "vdW-DF2": {"lattice_longer_by_percent": 2.5, "binding": "1 of its Cl is bonded to 1 Ti of the surface. Within the slab 3 Ti–N bonds opened.", "bond_from_its_Cl_to_Ti_ang": 2.33}}, "orbital_levels_from_the_vacuum_eV": {"about": "An empty level within 1.2 eV of the vacuum is left out.", "r²SCAN+rVV10": {"free_adsorbate": {"highest_filled": -5.87, "lowest_empty": -5.34}}}, "runs_below": "They are those on the slab with its adsorbate, and any that ran out of memory. The references' had like inputs, and are left out with their warnings. The first steps were stopped after six on purpose, which the DFT code can call a failure.", "run_times": ["relaxations with a learned potential, and not DFT (114 atoms): 15 s on one shared H100.", "search for poses with the learned potential PET-MAD-S 1.6.0 and D3 (114 atoms): 650 s on 16 vCPUs (Intel Xeon).", "r²SCAN+rVV10 first steps from several poses in the DFT code, 3 runs (114 atoms): 1,932 to 7,288 s each on 8 vCPUs (AMD EPYC, Intel Xeon).", "r²SCAN+rVV10 relaxation, 6 runs (114 atoms): 668 to 1,968 s each on 8 vCPUs (AMD EPYC, Intel Xeon).", "run in the DFT code that needed more memory, 3 runs: 543 to 913 s each on 8 vCPUs (AMD EPYC).", "r²SCAN+rVV10 forces at displaced structures, for vibrations, in the DFT code (114 atoms): 2,472 s on 16 vCPUs (AMD EPYC).", "r²SCAN+rVV10 single point, 3 runs (114 atoms): 967 to 1,095 s each on 16 vCPUs (AMD EPYC, Intel Xeon).", "rev-vdW-DF2 relaxation (114 atoms): 1,063 s on 8 vCPUs (AMD EPYC).", "rev-vdW-DF2 single point (114 atoms): 309 s on 16 vCPUs (Intel Xeon).", "vdW-DF2 relaxation (114 atoms): 895 s on 16 vCPUs (Intel Xeon).", "vdW-DF2 single point (114 atoms): 648 s on 16 vCPUs (Intel Xeon)."]}